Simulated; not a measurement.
{"formula": "Sn3GeTe4", "space_group": "P4/mmm", "property": "plasma frequency and Fermi velocity", "method": {"name": "r²SCAN+rVV10", "program": "The DFT code and BoltzTraP2 26.3.1", "known_error": "In our tests on 28 metals, its plasma frequencies missed the measured ones by 13% in the median and were mostly too high, most of all in the magnets Fe and FeSn, at 1.7 and 2.6 times the measured."}, "caution": "Some of these results are doubtful; see the notes after them.", "values": {"plasma_frequency_eV": null, "rms_fermi_velocity_1e5_m_per_s": null, "resistivity_times_mean_free_path_1e-16_ohm_m2": null}, "structure": {"cell": {"a": 4.416, "c": 12.463}, "sites": [["Sn", "1a", 0, 0, 0], ["Sn", "2h", 0.5, 0.5, 0.2531], ["Ge", "1b", 0, 0, 0.5], ["Te", "1c", 0.5, 0.5, 0], ["Te", "1d", 0.5, 0.5, 0.5], ["Te", "2g", 0, 0, 0.2581]], "relaxed_in": "r²SCAN+rVV10", "starting_structure": "a calculated one from the Alexandria database"}, "ground_state": {"method": "r²SCAN+rVV10", "program": "dft", "energy_above_hull_meV_per_atom": 31, "magnetic_order": "none"}, "notes_on_the_results": {"notes": ["The sums over the Fermi surface are at 300 K, without spin–orbit coupling. The plasma frequency is Drude's, unscreened. All electrons are taken to have one mean free path λ, which isn't calculated. Correlations that make electrons heavier are left out. The figures below failed a check, so they are only a guide, and aren't given as values.", "The plasma frequency is 0.40 eV in the ab plane and 0.36 along c, with a root mean square of 0.39. The root-mean-square velocity is 4.39 × 10⁵ m/s.", "The resistivity times λ is 1600 × 10⁻¹⁶ Ω m² in the ab plane and 2100 along c, with a harmonic mean of 1700. A product of over 999 isn't given as a value, since it is only rough, and the k-mesh's noise can make it far too low.", "With under 0.02 states per eV and atom at the Fermi level the sums are unsure, since the k-meshes may miss or misjudge such small pockets of carriers.", "These figures aren't quite converged: between the two densest k-meshes that were used, the lowest, the middle and the highest plasma frequency differ by 0.00, 0.02 and 0.02 eV, and their root mean square by 3%.", "A check of the slopes at some points suggests that the interpolation makes the plasma frequency about 4% too low.", "The remaining notes are on the crystal's structure and ground state.", "The ground state's bands, in r²SCAN+rVV10, touch or overlap only slightly, and that functional can close a real gap."]}, "run_times": {"this_property": ["r²SCAN+rVV10 single point with band energies (8 atoms, 196 k-points, bands at 44 k-points): 12 s on 4 vCPUs (AMD EPYC).", "r²SCAN+rVV10 single point with band energies, 17 runs (8 atoms, 196 k-points): from 6 s (bands at 98 k-points) to 43 s (bands at 1,980 k-points) on 16 vCPUs, summing to 6.7 min.", "BoltzTraP2, band interpolation and Boltzmann transport, 5 runs (8 atoms): from 4 s (8 bands, 44 irreducible k-points) to 20 s (8 bands, 1,397 irreducible k-points) on 4 vCPUs (AMD EPYC), summing to 44 s.", "BoltzTraP2, band interpolation and Boltzmann transport, 2 runs (8 atoms, 8 bands): 80 s (3,696 irreducible k-points) and 9.1 min (9,900 irreducible k-points) on 32 vCPUs (AMD EPYC).", "Together these used 7.4 vCPU-hours."]}}